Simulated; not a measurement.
{"formula": "Nb3Al", "space_group": "Pm-3n", "property": "sound speeds, the Debye temperature, and rough estimates of the thermal conductivity", "method": {"name": "Christoffel's equation for sound, starting from the crystal as relaxed in LDA", "program": "dft", "run_in": "LDA", "by_quantity": ["Debye temperature, longitudinal speed of sound, transverse speed of sound: LDA, from the elastic constants"], "in_general": "The elastic constants, from strained cells in the ground state's own method, give the speeds and the Debye temperature. Cahill's model gives the conductivity of a glass, and Slack's formula a rough one for the crystal, with no scattering calculated and the anharmonicity guessed from Poisson's ratio. In our test on 51 measured crystals, with r²SCAN's elastic constants, Slack's was typically off by a factor of 2.6, either way. The ground state's own program gives the stresses. Our own scripts fit the elastic constants to them, and apply the published formulas."}, "structure": {"cell": {"a": 5.106}, "sites": [["Nb", "6c", 0.25, 0, 0.5], ["Al", "2a", 0, 0, 0]], "relaxed_in": "LDA", "starting_structure": "a calculated one from the Materials Project"}, "values": {"longitudinal_sound_speed_of_a_polycrystal_in_km/s": 5.51, "shear_sound_speed_of_a_polycrystal_in_km/s": 2.22, "Debye_mean_of_the_sound_speeds_in_km/s": 2.4, "highest_sound_speed_in_any_direction_in_km/s": 6.21, "lowest_sound_speed_in_any_direction_in_km/s": 1.64, "acoustic_impedance_of_a_polycrystal_in_MRayl": 42.0, "Debye_temperature_from_the_elastic_constants_in_K": 280, "least_lattice_thermal_conductivity_at_300_K_by_Cahill's_model_in_W/(m_K)": 0.76, "lattice_thermal_conductivity_at_300_K_by_Slack's_formula_in_W/(m_K)": null}, "notes_on_the_results": {"notes": ["Sound, from the elastic constants by the DFT code's LDA: in a polycrystal 5.51 km/s lengthwise and 2.22 in shear, from a bulk modulus of 182 GPa, a shear modulus of 37.7 GPa and a density of 7.62 g/cm³. Its acoustic impedance is 42.0 MRayl.", "The three waves' speeds in km/s are 6.21, 1.64 and 1.64 along a. Over all directions they range from 1.64 to 6.21.", "Debye temperature: 280 K, from a mean speed of 2.40 km/s, which is over the single crystal's directions and weights the slowest waves most.", "Cahill's model gives 0.76 W/(m K) at 300 K for the conductivity that its lattice would have as a glass, which is roughly the least that it could have.", "In LDA it is a metal, whose electrons carry and scatter heat, so Slack's estimate is left out."]}, "run_times": {"this_calculation": ["LDA relaxation in a fixed cell for the elastic constants, 2 runs (8 atoms, 13×13×13 k-mesh, 6 steps): 34 to 79 s each on 16 vCPUs."]}}